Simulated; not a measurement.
{"formula": "Rb2Ni3InF12", "space_group": "R-3m", "property": "magnetic ground state among collinear orders", "method": {"name": "r²SCAN+U (U = 2.4 eV on Ni)", "program": "dft", "known_error": "On oxides and halides with a U in our tests, it told rightly whether a magnet has a net moment or is an antiferromagnet in 158 of 184, missed measured ordered moments by 0.3 μB on average, and gave an order to 10 of 11 that really have none. Its competing phases and elements may have used any of our builds. Put on one zero, their energies agreed within 0.13 meV per atom in nine of ten, but about one magnetic run in fifty ended in another state."}, "notes": ["The moments are spins alone, and a site's is that within a sphere whose radius is about 0.4 of its atom's shortest bond.", "A label such as F2 counts that element's sites, in the structure's order.", "The polarisation is averaged over about 0.1 eV."], "caution": "Some of these results are doubtful; see the notes after them.", "values": {"magnetic_order": "ferromagnetic", "kind_of_order_is_decided_in_this_method": false, "net_moment_μB_per_formula_unit": 5.0, "magnetisation_T": 0.21, "site_moments_μB": {"Ni": 1.53, "F2": 0.03}, "spin_polarisation_at_fermi_level_percent": 100, "whole_band_gap_of_the_insulating_spin_eV": 4.54, "list_of_orders": [{"order": "spins opposed in none of the Ni–Ni pairs at 3.59 Å and all at 6.47 Å", "energy_meV_per_magnetic_atom": -0.4}, {"order": "parallel spins", "energy_meV_per_magnetic_atom": 0}, {"order": "spins opposed in 1/3 of the Ni–Ni pairs at 3.59 Å and 5/6 at 6.47 Å", "energy_meV_per_magnetic_atom": 33}, {"order": "spins opposed in 1/3 of the Ni–Ni pairs at 3.59 Å and 2/3 at 6.47 Å", "energy_meV_per_magnetic_atom": 33}]}, "structure": {"cell": {"a": 7.188, "c": 18.391}, "sites": [["Rb", "6c", 0, 0, 0.3868], ["Ni", "9d", 0.5, 0, 0.5], ["In", "3a", 0, 0, 0], ["F", "18h", 0.1305, 0.8695, 0.1814], ["F", "18h", 0.1424, 0.8576, 0.9412]], "relaxed_in": "r²SCAN+U (U = 2.4 eV on Ni)", "starting_structure": "a calculated one from the Alexandria database"}, "ground_state": {"method": "r²SCAN+U", "program": "dft", "energy_above_hull_meV_per_atom": 18}, "notes_on_the_results": {"notes": ["By their coarse meshes of k-points, the list's energies can be several meV off.", "The magnetic order is undecided, since the lowest states are too close to rank with confidence. One of them has opposed spins and no net moment, and the values are for another. The pairs that F bridges at over 140° are Ni–F–Ni at 3.59 Å (140°).", "No state is clearly lower than this one, of those found from nine collinear starts. The list's distances and energies, per Ni, are from rougher runs with fewer k-points, on the structure relaxed from parallel spins. With the full k-points, and relaxed only where that promised a gain, the best other state lies 0.1 meV per Ni lower. That is so slight that parallel spins are shown by convention. The list leaves out further states, from +66 up.", "The electrons with a U may settle in several states, and this is the lowest that a search found in this cell.", "It is a half-metal, with its gap in the minority spin.", "The crystal comes out as a metal with its U, which suits insulators: a U favours moments, and an order of charges or orbitals that would open a gap can be missed."]}}